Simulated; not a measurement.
{"formula": "Ca2Pt2Zn", "space_group": "C2/c", "property": "optical response and colour of a metal", "method": {"name": "r²SCAN", "program": "dft", "known_error": "In our tests on 21 metals, its reflectance near 633 nm missed the measured one by 4 percentage points in the median, but by 19 to 28 in copper, TiN and AuAl₂, and in an earlier test by 38 in VN."}, "notes": ["The spectrum is that of independent particles, without local fields or spin–orbit coupling. The free electrons' damping isn't calculated, but taken as 0.1 eV. The transitions between bands are smeared by 0.1 eV, and their lifetimes, which would smooth peaks and dips, are left out.", "A reflectance is a flat surface's at normal incidence, and the colour is that of its mirror reflection in daylight. They and ε are means over polarisations. The film is free-standing and has that mean ε, and the sunlight is AM1.5G. The sphere is far smaller than the wavelength, and a value for a range is a mean over photon energy.", "The lowest plasmon is taken as the first energy at which ε₁ rises through zero with an ε₂ under 2, or under 5 if that zero is sharp. The strongest peak of energy loss can lie far higher. Over 8 eV ε₁ often grazes zero, so the plasmon can be many eV wide, and another zero could have counted. Its energy hasn't been tested against measurement."], "caution": "The crystal's structure or ground state is in some doubt; see the notes after the results.", "structure": {"cell": {"a": 9.855, "b": 5.582, "c": 7.882, "beta": 103.63}, "sites": [["Ca", "8f", 0.1495, 0.1392, 0.1489], ["Pt", "8f", 0.132, 0.3623, 0.5077], ["Zn", "4e", 0, 0.6195, 0.25]], "relaxed_in": "r²SCAN", "starting_structure": "a calculated one from the Alexandria database"}, "values": {"unscreened_plasma_energy_of_free_electrons_eV": 3.34, "least_unscreened_plasma_energy_over_polarisations_eV": 2.72, "polarisation_of_plasmon_and_onset": "in the direction in which the crystal conducts best", "lowest_plasmon_eV": 10.76, "interband_onset_eV": null, "reflectance_percent": {"450 nm": 44, "550 nm": 47, "633 nm": 49, "650 nm": 49}, "permittivity_at_633_nm": {"ε1": -0.05, "ε2": 13}, "interband_ε2": {"0.5 eV": 60, "0.75 eV": 47, "1 eV": 30, "1.25 eV": 19, "1.5 eV": 15, "2 eV": 12, "3 eV": 10, "5 eV": 6.1}, "plasmonic_quality_−ε1/ε2_at_633_nm": 0.0, "colour_CIELAB": {"L*": 74, "a*": 2, "b*": 3, "C*": 3}, "sunlight_absorbed_by_an_opaque_piece_percent": 46, "daylight_through_a_10_nm_film_percent": 35, "width_of_hyperbolic_range_eV": 0.0, "absorption_of_a_small_sphere_in_water_um2_per_um3": {"400 to 700 nm": 20, "700 to 1350 nm": 7.9}, "mean_interband_ε2_from_800_to_2500_nm": 32}, "ground_state": {"method": "r²SCAN", "program": "dft", "energy_above_hull_meV_per_atom": 8, "magnetic_order": "none"}, "notes_on_the_results": {"notes": ["The free electrons' plasma energy is 3.34 eV (4.1 at 36° from c, 3.0 along b and 2.7 at 50° from a). The plasmon is given for light polarised in the direction in which the crystal conducts best. That polarisation's ε₁ first rises through zero at 7.68 eV, but with an ε₂ of 2.6 that is too damped to count as a plasmon. With such a loss a zero counts only if its width is under a fifth of its energy, and this one's width is 2.94 eV. The lowest zero that is sharp, or has little loss, is the plasmon at 10.76 eV.", "For light polarised in the direction in which the crystal conducts best, the ε₂ of the transitions between bands is already over 1 at 0.3 eV, the lowest energy that is looked at, so no onset is given. A clear window, in which it stays under 1 just above the plasmon, is looked for only where the plasmon lies under 5 eV.", "At 633 nm, by axis, ε is −7.1 + 11i at 8° from c, 1.7 + 12i along b and 5.2 + 14i nearly perpendicular to the bc plane. Depending on the polarisation, the reflectance runs from 43 to 59%, a contrast of 16 points.", "The absorption of a small sphere of it in water has no strong, clear peak between 0.5 and 5 eV, but rises to 88 μm² per μm³ by 5 eV. The sphere's plasmon needs ε₁ near −3.5 and a small ε₂.", "From 1.48 eV to 4.86 eV, ε₁ is negative for one polarisation and positive for another, and that is the widest of several such stretches. But to count as hyperbolic it has to be larger in size than ε₂ in both, and no such range is 0.05 eV wide. Within that stretch it comes nearest at 3.76 eV, where ε is −3.8 + 6.1i at 33° from a and 3.5 + 7.1i along b.", "The remaining notes are on the crystal's structure and ground state.", "The crystal lies 8 meV per atom above another structure of this formula, one built by analogy with a form of Ca₂MgPt₂, in space group Immm."]}, "run_times": {"this_property": ["r²SCAN single point with independent-particle optics (10 atoms, 300 k-points, 150-point k-mesh for the optics, 170 bands, k·p interpolation between the k-points): 60 s on 16 vCPUs (AMD EPYC)."]}}